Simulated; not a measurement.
{"formula": "Rh3S4", "space_group": "Fd-3m", "property": "optical response and colour of a metal", "method": {"name": "r²SCAN", "program": "dft", "known_error": "In our tests on 21 metals, its reflectance near 633 nm missed the measured one by 4 percentage points in the median, but by 19 to 28 in copper, TiN and AuAl₂, and in an earlier test by 38 in VN."}, "notes": ["The spectrum is that of independent particles, without local fields or spin–orbit coupling. The free electrons' damping isn't calculated, but taken as 0.1 eV. The transitions between bands are smeared by 0.1 eV, and their lifetimes, which would smooth peaks and dips, are left out.", "A reflectance is a flat surface's at normal incidence, and the colour is that of its mirror reflection in daylight. They and ε are means over polarisations. The film is free-standing and has that mean ε, and the sunlight is AM1.5G. The sphere is far smaller than the wavelength, and a value for a range is a mean over photon energy.", "These are the figures of the magnetic order that is given, and can change much with that order. The plasma energy and colour can be far off if the moments are false.", "The lowest plasmon is taken as the first energy at which ε₁ rises through zero with an ε₂ under 2, or under 5 if that zero is sharp. The strongest peak of energy loss can lie far higher."], "caution": "The crystal's structure or ground state is in some doubt; see the notes after the results.", "values": {"unscreened_plasma_energy_of_free_electrons_eV": 1.33, "lowest_plasmon_eV": 5.75, "interband_onset_eV": null, "reflectance_percent": {"450 nm": 47, "550 nm": 47, "633 nm": 44, "650 nm": 44}, "permittivity_at_633_nm": {"ε1": 7.6, "ε2": 15}, "interband_ε2": {"0.5 eV": 71, "0.75 eV": 22, "1 eV": 7.4, "1.25 eV": 4.9, "1.5 eV": 6.1, "2 eV": 15, "3 eV": 11, "5 eV": 7.6}, "colour_CIELAB": {"L*": 74, "a*": -3, "b*": 0, "C*": 3}, "sunlight_absorbed_by_an_opaque_piece_percent": 49, "daylight_through_a_10_nm_film_percent": 26, "absorption_of_a_small_sphere_in_water_um2_per_um3": {"400 to 700 nm": 15, "700 to 1350 nm": 10}, "mean_interband_ε2_from_800_to_2500_nm": 16}, "structure": {"origin_choice": 2, "cell": {"a": 9.808}, "sites": [["Rh", "8a", 0.125, 0.125, 0.125], ["Rh", "16d", 0.5, 0.5, 0.5], ["S", "32e", 0.2583, 0.2583, 0.2583]], "relaxed_in": "r²SCAN", "starting_structure": "a guess, made by putting other elements into another crystal's structure, and relaxing or resizing it with learned potentials"}, "ground_state": {"method": "r²SCAN", "program": "dft", "energy_above_hull_meV_per_atom": 72, "magnetic_order": "antiferromagnetic", "kind_of_order_is_decided_in_this_method": false}, "notes_on_the_results": {"notes": ["The mean ε₁ first rises through zero at 1.30 eV, but with an ε₂ of 5.1 that is too damped to count as a plasmon. The lowest zero that is sharp, or has little loss, is the plasmon at 5.75 eV.", "Up to 8 eV, the mean ε₂ of the transitions between bands has local peaks of 17 at 2.3 eV, 11 at 3.9 eV, 6.3 at 6.4 eV and 5.0 at 7.2 eV. It is already over 1 at 0.3 eV, the lowest energy that is looked at, so no onset is given. A clear window, in which it stays under 1 just above the plasmon, is looked for only where the plasmon lies under 5 eV.", "Between 0.5 and 5 eV, a small sphere of it in water absorbs with its most prominent peak at 1.22 eV, where its cross-section for each volume is 27 μm² per μm³ and ε is −3.4 + 4.9i. By 5 eV that cross-section has risen further, to 68. The sphere's plasmon needs ε₁ near −3.5 and a small ε₂.", "The remaining notes are on the crystal's structure and ground state.", "The crystal lies 72 meV per atom above another structure of this formula, one from the Materials Project in space group C2/m.", "The magnetic order is undecided, since the lowest states are too close to rank with confidence. Only some starts reach its moments, and DFT often gives such a metal moments that the real one lacks, so this one's may not be real.", "Relaxing the crystal in its magnetic order failed or led to another order, so its structure is not its own minimum."]}, "run_times": {"this_property": ["r²SCAN single point with independent-particle optics (14 atoms, 7×7×7 k-mesh, 176 bands, k·p interpolation between the k-points, spin-polarised): 2.6 min on 4 vCPUs (Intel Xeon)."]}}